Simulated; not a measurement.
{"formula": "Mg2SiO4", "space_group": "Cmc2_1", "property": "point defect", "of": {"defect": "interstitial H"}, "method": {"name": "r²SCAN supercell at one k-point, searched from several starting structures in PBEsol, corrected for its size, and set against HSE06's band edges", "program": "VASP 6.6.1, with our DFT code for the band edges and the permittivity, and pydefect 0.10.1 for the correction", "known_error": "Hydrogen's levels were 0.07 eV from measured ones on average in eight semiconductors, though in wide gaps it came out deep where a shallow state is also seen; formation energies were 0.5 eV off for Schottky and Frenkel pairs, nearly all in halides, and a like calculation of neutral oxygen vacancies was 0.8 eV off."}, "notes": ["Charges from +1 to −1 were calculated, in a supercell of 112 atoms whose images lie 10.9 Å apart. There, at one mean-value k-point, away from Γ, VASP relaxed eleven defect structures with PBEsol, and then, with r²SCAN, the best at each charge that the defect held. A relaxation stops, often at its first step in the second functional, once it is predicted to gain under 4 meV more in the first or 8 meV in the second, and that gain is counted. One that runs out of steps may have up to 50 meV left. The size correction (after Kumagai and Oba) uses a static permittivity of 10.6 to 18.4 by axis.", "Only its likeliest places were calculated, so a lower one may have been missed. Only the nearest neighbours are listed, so longer bonds may be left out. HSE06 often makes so wide a gap too narrow, by a few tenths of an eV or, in the widest, by over 2 eV, so levels may lie further from one edge or both than is given, and one just inside the true gap may be missed. The edges' error also passes into the formation energies of charged states, and of those with a shallow or localised carrier.", "The remaining notes are on the crystal's structure and ground state.", "The gap in r²SCAN is typically 20 to 30% too narrow, by our tests."], "caution": "Some of these results are doubtful; see the notes after them.", "values": {"host_band_gap_eV": 6.74, "stable_charges": [1, -1], "transition_levels": [{"charges": "+1/-1", "above_valence_band_eV": 4.43, "below_conduction_band_eV": 2.31}], "formation_energy_with_fermi_level_at_valence_band_top_eV": {"+1": -1.69, "-1": 7.17}, "formation_energy_with_fermi_level_in_mid_gap_eV": 1.68, "growth_for_these_energies": {"favours_the_defect": "most", "chemical_potentials_from_elements_at_0_K_eV": {"H": -0.71}, "in_equilibrium_with": ["H₂ gas at 1000 K and 1 bar"]}}, "structure": {"cell": {"a": 2.765, "b": 9.376, "c": 9.366}, "sites": [["Mg", "4a", 0, 0.1091, 0], ["Mg", "4a", 0, 0.3613, 0.169], ["Si", "4a", 0, 0.373, 0.8143], ["O", "4a", 0, 0.0061, 0.253], ["O", "4a", 0, 0.2477, 0.361], ["O", "4a", 0, 0.2946, 0.642], ["O", "4a", 0, 0.4548, 0.9776]], "relaxed_in": "r²SCAN", "starting_structure": "a calculated one from the Materials Project"}, "ground_state": {"method": "r²SCAN", "program": "our DFT code", "energy_above_hull_meV_per_atom": 208, "magnetic_order": "none"}, "notes_on_the_results": {"notes": ["Aligned by the mean electrostatic potential, HSE06's valence-band top lies 0.91 eV below r²SCAN's, and its conduction-band bottom 0.12 eV above r²SCAN's, whose gap is 5.71 eV with the supercell's settings. Unless it is said below, a deep level stays put while those edges move, so its depth changes by that edge's shift.", "The level (+1/−1) takes more than one electron at once (negative U), and there the charge 0 lies 1.38 eV higher with its electron self-trapped (and its self-interaction taken out).", "At a charge of +1, it has 1 O at 1.10 Å. At a charge of −1, it has 1 Si at 1.43 Å and 1 Mg at 1.63 Å, and one Si atom has moved 0.7 Å towards it.", "These further numbers aren't settled. The distortion that traps the electron costs 3.12 eV, so that its light would peak at 2.69 eV.", "With the Fermi level at the valence-band top, the formation energy is 4.12 eV at a charge of 0. By these runs that charge is never stable.", "H₂ is taken as no richer than at 1000 K and 1 bar, and all else is at 0 K. Steam and hydrogen's other gaseous compounds are counted only as solids at 0 K, so in a crystal that hydrogen reduces easily the true formation energy is higher. With the Fermi level less than 1.69 eV above the valence-band top its energy is below zero, so it would form until it had pushed the Fermi level back.", "The remaining notes are on the crystal's structure and ground state.", "The crystal lies 208 meV per atom above another structure of this formula, a measured one (COD 9014297) in space group Pnma."]}, "run_times": {"this_property": ["Our DFT code, r²SCAN single point (14 atoms, 80 k-points): 11 s on 4 vCPUs (AMD EPYC).", "Our DFT code, HSE06 single point with band energies (14 atoms, 40 k-points, bands at 1 k-point): 22 s on 16 vCPUs (AMD EPYC).", "Our DFT code, r²SCAN single point with band energies (14 atoms, 225 k-points, bands at 4 k-points): 17 s on 4 vCPUs (AMD EPYC).", "Our DFT code, r²SCAN DFPT Γ-point phonons, permittivity and Born charges with their ground state (14 atoms, 80 k-points, further k-points of its own for the field's response): 29 s on 16 vCPUs (AMD EPYC).", "pydefect, finite-size charge corrections, 14 runs: 2 to 4 s each on 4 vCPUs (AMD EPYC), summing to 34 s.", "Its runs, timed or not, include those on the perfect crystal, and any on an element, but not those behind its hull of competing phases."]}}